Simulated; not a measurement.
{"material": "amorphous SiO₂/largely crystalline HfO₂ with an oxide layer of 50% Al and 50% Ca, at 3.6×10¹⁴ cations/cm²", "family": "thinner and thicker dipole layers between amorphous silica and largely crystalline hafnia", "design": {"dopant": "Al", "codopant": "Ca", "share": 50, "cations": 4}, "added_cations_1e14_per_cm2": {"Al": 1.81, "Ca": 1.81}, "method": "Learned potentials made this structure. NEP89 quenched the two films, and PET-MAD relaxed them, and then, with every mass set to 25 u, melted the middle of the stack at 5000 K, held it at 3200 K for 4.5 ps, cooled it to 1400 K in 9 ps and then to 100 K, and relaxed it. r²SCAN at 500 eV (PAW, Γ point, dipole correction) then relaxed it for up to 12 steps, towards 0.12 eV/Å. Atoms tagged 0 stayed where the potentials put them, and those tagged 2 moved as one body. The undoped stacks' and crystalline oxides' values were calculated beforehand in the DFT code, with the same PAW files. A threshold shift is the vacuum step of a blank, which is the same stack with a layer of HfO₂, less this stack's. The blank's layer has as many cations as this one. What HSE06 adds to the blank is taken from a blank with eight. No cell was tested for whether bonds still join the silica to the hafnia.", "check_against_measurements": "At this dose the method failed its check. With La, Al and Y, mean shifts from the blank were 0.165 V off, where predicting no shift gives 0.166, though the three came out in the measured order. From the stack with no layer, which wasn't the check's zero, they were 0.05 V off. The measured values were interpolated or scaled from other doses, and the other elements and quantities are unchecked at this one. Measured with Al alone, in other stacks: +40 mV for each 10¹⁴/cm² (Suarez-Segovia et al., IEEE Electron Device Letters), and +0.12 V for 0.56 nm of its oxide (Zheng et al., IEEE Transactions on Electron Devices, 2022). No measured shift was compared for Ca.", "limits": "There is no silicon channel, gate metal or fixed charge, and the layer was put at the interface by hand. The potentials have no explicit long-range electrostatics. PET-MAD's energies favour large dipoles more than r²SCAN's do, so it probably exaggerates differences between layers. The slab's free faces can set its gap. The melt's height is fixed by an assumed volume for each oxide, which the added thickness mostly repeats.", "note": "This is one small glass. Its step scatters from glass to glass by 0.6 to 1.2 V, depending on the layer, so only the mean of many is a prediction. A state's shares are as the DFT code divides it among the atoms, and another division would give other shares.", "zero_of_the_shifts": "The blank only adds HfO₂ to HfO₂, which should shift nothing, yet its vacuum step lies 0.21 ± 0.05 V from that of the stack with no layer, for an unknown cause. So the zero of these shifts is unsure by about that much, and those from the blank were mostly more negative than the measured ones.", "threshold_shift_of_all_cells_V": {"mean": -0.305, "standard_error": 0.076, "cells": 128, "mean_from_the_stack_with_no_layer": -0.091}, "r2SCAN": {"vacuum_step_hafnia_less_silica_eV": -2.716, "slab_gap_eV": 2.726, "highest_filled_state_shares": {"O": 0.95, "Si": 0.04, "Hf": 0.0, "Ca": 0.01, "Al": 0.0}, "lowest_empty_state_shares": {"O": 0.4, "Si": 0.0, "Hf": 0.6, "Ca": 0.0, "Al": 0.0}, "threshold_shift_V": 1.488, "largest_force_left_eV_per_angstrom": 0.117, "dopants": {"Al": {"effective_coordination_number": 4.1, "oxygen_bond_angstrom": 1.786, "share_of_its_oxygens_on_Si": 0.78, "share_of_its_oxygens_on_Hf": 0.56}, "Ca": {"effective_coordination_number": 4.52, "oxygen_bond_angstrom": 2.345, "share_of_its_oxygens_on_Si": 0.8, "share_of_its_oxygens_on_Hf": 0.3}}, "Si_O_Si_bridges": 39, "oxygens_on_one_Si": 18, "O_O_bonds": 0}, "structure_from_the_learned_potentials": {"cell_angstrom": [10.5, 10.5, 28.0], "elements": "O Si Si O O O Si O O O O Si O Si Si O Si Si O O O Si Si O O O O O O O O O Si O O O Si Si O O O Si O O O O Si O Si O Si O O O O Si O O Si Si O O Si Si O O Si O Si O O O Hf O O Hf O O Hf O O O Hf Hf Hf O O Hf O O Hf O O Hf O O O Hf O O O O O O Hf Hf O O O O O O O O O O O Hf Hf O O O O O O Hf Hf O O Hf O O Hf Hf Hf O O O O Hf O Hf Hf Hf Ca Al O O O Ca O Al O", "tags": "110111100111101011111011101101111001010000000011000001100111110010010000122122112221122122111222111111122111211212221221112122122211222221111221111111111", "positions_angstrom": [[1.429, 2.385, 9.729], [1.636, 8.044, 9.678], [0.545, 3.571, 9.08], [0.362, 2.285, 14.929], [10.355, 4.435, 10.196], [4.986, 3.451, 12.257], [5.484, 9.407, 12.132], [4.433, 6.752, 5.493], [5.133, 9.379, 5.989], [8.845, 9.06, 10.738], [4.852, 5.495, 9.713], [9.356, 7.534, 10.924], [6.922, 7.544, 15.153], [8.955, 9.348, 7.13], [5.088, 1.519, 15.444], [5.259, 4.156, 5.549], [2.759, 10.095, 15.079], [5.884, 6.928, 14.02], [1.721, 9.958, 13.753], [5.381, 1.706, 10.404], [6.549, 10.44, 12.623], [8.358, 6.497, 8.383], [2.441, 9.998, 12.168], [7.435, 2.43, 12.171], [3.957, 9.779, 12.603], [4.256, 7.725, 7.93], [8.48, 6.526, 9.991], [10.292, 8.564, 15.547], [6.817, 6.023, 8.307], [5.157, 3.136, 15.356], [9.296, 6.867, 12.358], [6.432, 5.481, 13.552], [5.931, 0.349, 9.696], [9.848, 2.943, 8.106], [9.446, 10.3, 8.344], [5.734, 7.923, 12.748], [4.066, 5.213, 5.927], [0.818, 1.792, 11.105], [5.896, 3.523, 7.959], [5.955, 1.586, 6.034], [10.474, 4.151, 5.816], [6.244, 3.152, 6.413], [1.408, 8.662, 8.167], [2.59, 8.597, 5.926], [10.284, 9.016, 6.204], [8.441, 7.936, 7.703], [6.129, 2.839, 11.306], [10.035, 0.871, 10.721], [6.064, 0.06, 6.647], [7.864, 3.404, 6.227], [1.165, 8.214, 6.634], [2.559, 4.74, 5.479], [1.379, 4.453, 7.983], [7.527, 0.568, 9.77], [2.06, 0.977, 11.74], [1.242, 4.994, 6.431], [0.971, 6.608, 6.462], [2.628, 6.774, 9.624], [9.602, 3.329, 15.139], [8.999, 10.447, 9.902], [5.448, 9.502, 10.489], [6.83, 4.004, 10.316], [9.262, 3.897, 6.891], [3.867, 6.323, 8.72], [2.068, 9.042, 10.915], [5.434, 0.229, 8.147], [4.122, 8.143, 6.332], [0.266, 7.443, 10.175], [6.134, 4.733, 9.021], [9.126, 5.378, 7.533], [7.634, 10.082, 6.49], [3.843, 5.244, 7.526], [4.596, 4.41, 13.914], [5.515, 7.601, 20.704], [5.513, 10.324, 20.51], [10.301, 0.059, 15.075], [9.014, 7.6, 20.702], [7.266, 5.114, 22.465], [0.482, 7.497, 17.194], [7.041, 3.671, 17.967], [9.017, 10.324, 20.511], [0.264, 2.673, 22.515], [9.014, 3.821, 22.092], [9.142, 4.899, 18.33], [7.477, 2.195, 16.621], [3.763, 5.115, 22.465], [9.012, 2.35, 20.702], [3.759, 7.22, 16.707], [3.763, 7.923, 22.517], [7.264, 2.673, 22.521], [9.073, 10.413, 18.449], [0.311, 0.99, 18.879], [8.201, 2.67, 14.68], [9.016, 9.07, 22.094], [0.265, 7.922, 22.517], [0.265, 10.365, 22.468], [7.558, 9.083, 18.085], [2.064, 4.807, 18.43], [5.202, 8.502, 17.535], [5.493, 1.246, 17.02], [7.284, 6.176, 18.876], [3.754, 0.866, 14.88], [10.164, 4.581, 14.26], [0.263, 5.115, 22.465], [2.015, 3.82, 22.092], [7.035, 7.349, 17.216], [3.742, 6.222, 18.842], [4.417, 6.441, 14.657], [7.264, 10.363, 22.468], [3.728, 0.446, 18.801], [6.53, 1.022, 14.923], [9.016, 5.074, 20.508], [0.391, 2.848, 12.249], [2.015, 10.323, 20.51], [5.515, 5.075, 20.509], [5.515, 2.35, 20.705], [7.317, 1.048, 18.8], [5.515, 3.821, 22.092], [7.264, 6.486, 20.992], [1.97, 6.041, 16.744], [9.028, 6.458, 16.89], [0.344, 3.863, 18.486], [2.015, 2.349, 20.703], [8.995, 0.755, 16.576], [3.764, 2.674, 22.518], [3.764, 1.234, 20.993], [5.348, 4.712, 18.456], [7.265, 7.922, 22.519], [2.013, 5.074, 20.509], [2.014, 9.07, 22.093], [0.221, 6.327, 18.862], [2.32, 8.377, 17.74], [0.263, 6.485, 20.991], [5.515, 9.071, 22.094], [0.263, 1.234, 20.992], [2.014, 7.601, 20.701], [3.764, 10.364, 22.469], [5.481, 5.984, 16.931], [3.685, 3.669, 18.215], [1.874, 10.248, 18.363], [0.012, 9.048, 18.337], [7.263, 1.235, 20.994], [3.764, 6.486, 20.991], [5.623, 10.261, 18.399], [9.075, 6.836, 14.468], [1.095, 3.49, 13.69], [1.714, 0.1, 16.259], [9.128, 3.621, 16.659], [2.66, 4.094, 13.908], [8.864, 4.474, 11.682], [3.489, 8.741, 15.399], [7.561, 1.135, 13.405], [9.078, 0.252, 13.673]]}, "structure_after_r2SCAN": {"cell_angstrom": [10.5, 10.5, 28.0], "elements": "O Si Si O O O Si O O O O Si O Si Si O Si Si O O O Si Si O O O O O O O O O Si O O O Si Si O O O Si O O O O Si O Si O Si O O O O Si O O Si Si O O Si Si O O Si O Si O O O Hf O O Hf O O Hf O O O Hf Hf Hf O O Hf O O Hf O O Hf O O O Hf O O O O O O Hf Hf O O O O O O O O O O O Hf Hf O O O O O O Hf Hf O O Hf O O Hf Hf Hf O O O O Hf O Hf Hf Hf Ca Al O O O Ca O Al O", "tags": "110111100111101011111011101101111001010000000011000001100111110010010000122122112221122122111222111111122111211212221221112122122211222221111221111111111", "positions_angstrom": [[1.456, 2.381, 9.693], [1.64, 8.03, 9.661], [0.545, 3.571, 9.08], [0.482, 2.212, 14.876], [10.37, 4.421, 10.213], [5.045, 3.41, 12.264], [5.58, 9.377, 12.099], [4.433, 6.752, 5.493], [5.133, 9.379, 5.989], [8.826, 9.074, 10.726], [4.857, 5.502, 9.718], [9.349, 7.553, 10.912], [7.045, 7.472, 15.111], [8.955, 9.348, 7.13], [5.177, 1.488, 15.428], [5.259, 4.156, 5.549], [2.862, 10.051, 15.027], [6.017, 6.882, 13.954], [1.813, 9.936, 13.709], [5.399, 1.685, 10.409], [6.596, 10.439, 12.634], [8.358, 6.497, 8.383], [2.531, 9.97, 12.114], [7.492, 2.413, 12.141], [4.036, 9.705, 12.561], [4.256, 7.725, 7.93], [8.487, 6.527, 9.991], [10.414, 8.479, 15.503], [6.817, 6.023, 8.307], [5.218, 3.103, 15.346], [9.295, 6.887, 12.347], [6.551, 5.424, 13.506], [5.973, 0.354, 9.676], [9.848, 2.943, 8.106], [9.446, 10.3, 8.344], [5.875, 7.892, 12.701], [4.066, 5.213, 5.927], [0.894, 1.759, 11.069], [5.896, 3.523, 7.959], [5.955, 1.586, 6.034], [10.474, 4.151, 5.816], [6.244, 3.152, 6.413], [1.408, 8.662, 8.167], [2.59, 8.597, 5.926], [10.284, 9.016, 6.204], [8.441, 7.936, 7.703], [6.176, 2.812, 11.287], [10.103, 0.833, 10.716], [6.064, 0.06, 6.647], [7.864, 3.404, 6.227], [1.165, 8.214, 6.634], [2.559, 4.74, 5.479], [1.379, 4.453, 7.983], [7.563, 0.622, 9.767], [2.16, 0.949, 11.681], [1.242, 4.994, 6.431], [0.971, 6.608, 6.462], [2.611, 6.745, 9.613], [9.715, 3.242, 15.078], [9.021, 10.46, 9.896], [5.552, 9.483, 10.464], [6.842, 3.996, 10.307], [9.262, 3.897, 6.891], [3.867, 6.323, 8.72], [2.114, 9.014, 10.892], [5.434, 0.229, 8.147], [4.122, 8.143, 6.332], [0.265, 7.469, 10.185], [6.134, 4.733, 9.021], [9.126, 5.378, 7.533], [7.634, 10.082, 6.49], [3.843, 5.244, 7.526], [4.68, 4.379, 13.894], [5.622, 7.436, 20.639], [5.621, 10.159, 20.445], [10.412, -0.021, 14.991], [9.121, 7.435, 20.637], [7.373, 4.949, 22.4], [0.591, 7.39, 17.139], [7.167, 3.56, 17.937], [9.124, 10.158, 20.446], [0.371, 2.508, 22.45], [9.121, 3.656, 22.027], [9.245, 4.776, 18.263], [7.608, 2.081, 16.573], [3.87, 4.95, 22.4], [9.12, 2.185, 20.637], [3.864, 7.146, 16.62], [3.871, 7.758, 22.452], [7.371, 2.508, 22.456], [9.183, 10.279, 18.38], [0.41, 0.859, 18.824], [8.322, 2.581, 14.615], [9.123, 8.905, 22.029], [0.372, 7.757, 22.452], [0.372, 10.2, 22.403], [7.654, 8.971, 18.021], [2.172, 4.698, 18.348], [5.307, 8.395, 17.474], [5.592, 1.164, 16.992], [7.376, 6.055, 18.817], [3.864, 0.816, 14.84], [10.264, 4.518, 14.236], [0.37, 4.95, 22.4], [2.122, 3.655, 22.027], [7.133, 7.238, 17.16], [3.852, 6.094, 18.792], [4.542, 6.426, 14.596], [7.371, 10.198, 22.403], [3.836, 0.323, 18.754], [6.63, 1.014, 14.906], [9.123, 4.909, 20.443], [0.493, 2.802, 12.226], [2.122, 10.158, 20.446], [5.622, 4.91, 20.444], [5.622, 2.184, 20.64], [7.435, 0.918, 18.747], [5.622, 3.656, 22.027], [7.371, 6.32, 20.927], [2.091, 5.953, 16.674], [9.13, 6.353, 16.845], [0.456, 3.752, 18.409], [2.122, 2.184, 20.638], [9.119, 0.644, 16.522], [3.872, 2.508, 22.453], [3.871, 1.069, 20.928], [5.455, 4.596, 18.375], [7.372, 7.757, 22.454], [2.121, 4.909, 20.444], [2.122, 8.905, 22.028], [0.34, 6.198, 18.8], [2.426, 8.275, 17.679], [0.371, 6.32, 20.926], [5.622, 8.906, 22.029], [0.37, 1.069, 20.927], [2.121, 7.436, 20.636], [3.871, 10.199, 22.404], [5.58, 5.88, 16.863], [3.79, 3.565, 18.13], [1.98, 10.134, 18.295], [0.128, 8.917, 18.306], [7.371, 1.07, 20.929], [3.871, 6.32, 20.926], [5.732, 10.152, 18.334], [9.201, 6.744, 14.446], [1.202, 3.456, 13.644], [1.82, 0.033, 16.219], [9.227, 3.516, 16.597], [2.748, 4.092, 13.902], [8.841, 4.508, 11.644], [3.578, 8.69, 15.351], [7.655, 1.12, 13.368], [9.151, 0.189, 13.638]]}, "run_times": ["melt and quench of 2 cells with the learned potential PET-MAD, 64 runs (153 atoms): 3,004 to 7,152 s each on 4 vCPUs (AMD EPYC).", "r²SCAN relaxation, 128 runs (153 atoms): 80 to 699 s each on 16 vCPUs (AMD EPYC, Intel Xeon).", "HSE06 single point, 4 runs (153 atoms): 375 to 753 s each on 16 vCPUs (AMD EPYC, Intel Xeon)."]}